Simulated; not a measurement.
{"material": "ZnS with Ca on 25% of the cation sites, stress-free", "series": ["ZnS with 12 X on cation sites, in a cell of 48 formula units, stress-free: the element X changes", "ZnS with n Ca on cation sites, in a cell of 48 formula units, stress-free: the number n changes"], "method": "Plane-wave PAW DFT in our DFT code, with static nuclei, in a neutral periodic cell of 48 formula units, Zn36Ca12S48. Structures were searched with the learned potential PET-MAD, which also proposed the steps, and relaxed on r²SCAN+rVV10's forces at the k-point (¼, ¼, ¼). Values in r²SCAN, PBEsol and LDA are each relaxed again in that functional, on its own lattice, and HSE06's are single points on the r²SCAN+rVV10 structures. Energies, gaps and charges are taken on four k-points that include Γ, after a search for lower electronic states, which also tries spin in the main method, and in the others if the gap is narrow. A gap is between the last filled and the first empty level there, a defect's included. The smooth cutoff is centred at 570 eV, or 510 eV in HSE06. The cell's size and c/a are free, and it keeps its hexagonal or cubic shape. The cations are in one fixed quasi-random arrangement. Coordinations are Hoppe's effective ones, with their weighted bond lengths. The layered structure is the wurtzite's own cell, relaxed with each column's mean buckling held at zero, so it needn't be a minimum. Rock salt and zinc blende have a quasi-random arrangement of their own. Two cells' levels are lined up by the mean electrostatic potential at their S atoms. There is no vibrational, surface or interface energy.", "known_errors": ["The checks against measurements give mean differences, for r²SCAN+rVV10 unless another method is named. Our marks were set beforehand. A value's is in brackets, and changes between compositions or stresses have to be within 50% of their size, with 80% going the right way.", "The lattice constant a, against AlScN and GaScN films: 0.8% off on 13 values (mark 1%); the changes are 31% off; 9 of 9 go the right way. This met our marks.", "The ratio c/a, against AlScN, AlBN, GaScN and ZnMgO films: 0.9% off on 20 values (mark 1.5%); the changes are 33% off; 12 of 12 go the right way. This met our marks.", "The HSE06 gap, against AlScN, AlBN, AlYN and ZnMgO films: 12% off on 13 values (mark 10%); the changes are 39% off; 7 of 8 go the right way. This missed our marks.", "The dopant's share past which rock salt is lower than wurtzite, against where it first appears in films: 33% off on 4 values (mark 25%). This missed our marks. It's 49% against 35 to 40% in AlScN, 37% against 58% in ZnMgO, and 19% against 30% in AlCrN.", "Other dopants weren't checked, nor the effects of vacancies or strain.", "VASP's r²SCAN+rVV10 differs by 1% on 7 energies (of 339 meV per formula unit on average).", "In undoped crystals, on 33 energies (of 350 meV per formula unit on average), the differences from the RPA are 3% for r²SCAN+rVV10, 5% for r²SCAN, 9% for PBEsol, 6% for LDA and 4% for HSE06.", "A doped cell's stress-free phases are searched twice, the second time harder. So a lower form may remain.", "Another quasi-random arrangement of the dopants changed 36 energies between phases by 5% on average, and 27 meV per formula unit at most."], "doubts": ["Some of these results are doubtful; see the notes after them."], "energy_over_the_wurtzite_phase_meV_per_formula_unit": {"layered hexagonal (held flat)": {"r²SCAN+rVV10": 200.4, "r²SCAN": 203.0, "PBEsol": 191.1, "LDA": 198.6, "HSE06": 193.9, "methods_agree_on_the_sign": "yes"}, "rock salt": {"r²SCAN+rVV10": 230.5, "LDA": 222.4, "HSE06": 290.3, "methods_agree_on_the_sign": "yes among these, but there is no value in r²SCAN and PBEsol"}, "zinc blende": {"r²SCAN+rVV10": 30.7, "r²SCAN": 29.1, "PBEsol": 27.9, "LDA": 29.0, "HSE06": 29.8, "methods_agree_on_the_sign": "yes"}}, "lowest_of_these": {"r²SCAN+rVV10": "wurtzite", "r²SCAN": "wurtzite", "PBEsol": "wurtzite", "LDA": "wurtzite", "HSE06": "wurtzite"}, "changes": {"from": "ZnS, stress-free", "the layered hexagonal (held flat) phase's energy over the wurtzite phase's, in meV per formula unit": {"r²SCAN+rVV10": -149.3, "r²SCAN": -145.9, "PBEsol": -150.1, "LDA": -163.0, "HSE06": -141.2, "methods_agree_on_the_sign": "yes"}, "the zinc blende phase's energy over the wurtzite phase's, in meV per formula unit": {"r²SCAN+rVV10": 36.5, "r²SCAN": 34.4, "PBEsol": 33.5, "LDA": 35.9, "HSE06": 33.0, "methods_agree_on_the_sign": "yes"}, "the wurtzite phase's gap, in eV": {"r²SCAN+rVV10": -0.01, "r²SCAN": 0.01, "PBEsol": 0.06, "LDA": 0.04, "HSE06": -0.05, "methods_agree_on_the_sign": "no"}, "the wurtzite phase's last filled and first empty levels, in eV": {"HSE06": [-0.5, -0.54]}}, "phases": {"wurtzite": {"search": "PET-MAD relaxed 51 starts, of which 51 kept this phase, and r²SCAN+rVV10 refined 2.", "r²SCAN+rVV10": {"a_A": 3.964, "c_A": 6.275, "c_over_a": 1.583, "mean_u": 0.3842, "least_and_most_buckling_of_a_column_A": [0.37, 0.86], "volume_per_cation_site_A3": 42.7, "by_element": {"Zn": {"coordination": 4.0, "bond_A": 2.344, "bader_charge_e": 0.96}, "Ca": {"coordination": 4.3, "bond_A": 2.701, "bader_charge_e": 1.51}, "S": {"coordination": 3.6, "bond_A": 2.386, "bader_charge_e": -1.1}}}, "r²SCAN": {"a_A": 3.989, "c_A": 6.309}, "PBEsol": {"a_A": 3.948, "c_A": 6.264}, "LDA": {"a_A": 3.897, "c_A": 6.182}, "gap_eV": {"r²SCAN+rVV10": 2.77, "r²SCAN": 2.79, "PBEsol": 2.22, "LDA": 2.23, "HSE06": 3.45}}, "layered hexagonal (held flat)": {"r²SCAN+rVV10": {"a_A": 4.139, "c_A": 5.712, "c_over_a": 1.38, "mean_u": 0.5, "least_and_most_buckling_of_a_column_A": [0.0, 0.0], "volume_per_cation_site_A3": 42.37, "by_element": {"Zn": {"coordination": 3.5, "bond_A": 2.346, "bader_charge_e": 1.0}, "Ca": {"coordination": 4.8, "bond_A": 2.706, "bader_charge_e": 1.5}, "S": {"coordination": 3.5, "bond_A": 2.405, "bader_charge_e": -1.12}}}, "r²SCAN": {"a_A": 4.139, "c_A": 5.827}, "PBEsol": {"a_A": 4.14, "c_A": 5.605}, "LDA": {"a_A": 4.097, "c_A": 5.52}, "gap_eV": {"r²SCAN+rVV10": 2.17, "r²SCAN": 2.22, "PBEsol": 1.63, "LDA": 1.55, "HSE06": 2.83}, "last_filled_and_first_empty_levels'_shifts_from_the_wurtzite_phase_eV": {"HSE06": [0.35, -0.28]}}, "rock salt": {"search": "PET-MAD relaxed 27 starts, of which 0 kept this phase, and r²SCAN+rVV10 refined 2.", "r²SCAN+rVV10": {"a_A": 5.305, "volume_per_cation_site_A3": 37.32, "by_element": {"Zn": {"coordination": 4.6, "bond_A": 2.447, "bader_charge_e": 1.0}, "Ca": {"coordination": 5.8, "bond_A": 2.787, "bader_charge_e": 1.5}, "S": {"coordination": 4.4, "bond_A": 2.5, "bader_charge_e": -1.12}}}, "LDA": {"a_A": 5.214}, "gap_eV": {"r²SCAN+rVV10": 2.22, "LDA": 1.69, "HSE06": 2.87}, "last_filled_and_first_empty_levels'_shifts_from_the_wurtzite_phase_eV": {"HSE06": [0.3, -0.28]}}, "zinc blende": {"search": "PET-MAD relaxed 51 starts, of which 51 kept this phase, and r²SCAN+rVV10 refined 2.", "r²SCAN+rVV10": {"a_A": 5.554, "volume_per_cation_site_A3": 42.82, "by_element": {"Zn": {"coordination": 4.0, "bond_A": 2.345, "bader_charge_e": 0.96}, "Ca": {"coordination": 4.1, "bond_A": 2.684, "bader_charge_e": 1.51}, "S": {"coordination": 3.6, "bond_A": 2.384, "bader_charge_e": -1.1}}}, "r²SCAN": {"a_A": 5.596}, "PBEsol": {"a_A": 5.538}, "LDA": {"a_A": 5.461}, "gap_eV": {"r²SCAN+rVV10": 2.68, "r²SCAN": 2.77, "PBEsol": 2.14, "LDA": 2.1, "HSE06": 3.37}, "last_filled_and_first_empty_levels'_shifts_from_the_wurtzite_phase_eV": {"HSE06": [0.0, -0.08]}}}, "r²SCAN+rVV10_structure_of_the_wurtzite_phase": {"cell_A": [[11.893, 0.0, 0.0], [0.0, 13.733, 0.0], [0.0, 0.0, 12.549]], "fractional_positions": {"Zn": "0.0159 0.0160 0.0027; 0.1636 0.2565 0.0039; 0.9936 0.1641 0.2551; 0.1587 0.4073 0.2474; 0.9877 0.0021 0.5030; 0.1450 0.2550 0.5069; 0.9880 0.1702 0.7537; 0.1542 0.4153 0.7532; 0.0008 0.4967 0.9994; 0.0017 0.6806 0.2565; 0.1481 0.9227 0.2658; 0.9873 0.4995 0.5048; 0.1580 0.7499 0.5123; 0.9857 0.6602 0.7458; 0.1640 0.9219 0.7398; 0.3186 0.1759 0.2707; 0.5052 0.3913 0.2728; 0.5103 0.2370 0.5042; 0.3283 0.4965 0.0092; 0.4964 0.7512 0.0015; 0.5152 0.9225 0.2674; 0.5083 0.7453 0.5018; 0.5094 0.9059 0.7415; 0.8337 0.2481 0.0009; 0.6707 0.1533 0.2634; 0.6824 0.9950 0.5131; 0.8328 0.2489 0.5064; 0.6755 0.1606 0.7504; 0.8393 0.4151 0.7579; 0.6623 0.5079 0.9843; 0.8389 0.7449 0.0071; 0.8351 0.9215 0.2527; 0.6839 0.5037 0.5125; 0.8326 0.7481 0.4974; 0.6818 0.6715 0.7558; 0.8531 0.9108 0.7478", "Ca": "0.1295 0.7822 0.9622; 0.3625 0.0222 0.0337; 0.5253 0.2986 0.0241; 0.3342 0.9993 0.4661; 0.3088 0.1409 0.7606; 0.5006 0.4054 0.7049; 0.3092 0.6685 0.2157; 0.3236 0.4965 0.4583; 0.3395 0.6558 0.7642; 0.6956 0.9865 0.9742; 0.8487 0.4146 0.2363; 0.6564 0.6565 0.2304", "S": "0.9965 0.0066 0.1894; 0.1554 0.2453 0.1922; 0.9917 0.1633 0.4415; 0.1281 0.4065 0.4291; 0.0006 0.0085 0.6881; 0.1404 0.2565 0.6906; 0.9989 0.1764 0.9409; 0.1638 0.4196 0.9419; 0.0295 0.5215 0.1813; 0.1344 0.7790 0.1783; 0.9978 0.6631 0.4435; 0.1359 0.9079 0.4477; 0.9951 0.4986 0.6909; 0.1470 0.7537 0.7053; 0.9721 0.6470 0.9290; 0.1822 0.9696 0.9204; 0.3279 0.0039 0.2428; 0.4990 0.2296 0.2224; 0.3231 0.1976 0.4534; 0.5271 0.4058 0.4586; 0.3396 0.9642 0.6752; 0.5059 0.2128 0.6858; 0.3398 0.2034 0.9594; 0.4902 0.4616 0.9122; 0.3392 0.4682 0.2040; 0.4915 0.7758 0.1840; 0.3294 0.6929 0.4398; 0.5321 0.9066 0.4478; 0.3025 0.4877 0.6693; 0.5232 0.7449 0.6870; 0.3228 0.6669 0.9811; 0.4996 0.9031 0.9255; 0.6694 0.9980 0.1917; 0.8278 0.2287 0.1867; 0.6752 0.1566 0.4492; 0.8306 0.4118 0.4494; 0.6826 0.9921 0.7031; 0.8291 0.2526 0.6931; 0.6741 0.1757 0.9344; 0.8307 0.4151 0.9484; 0.6430 0.4684 0.1689; 0.8409 0.7590 0.1908; 0.6710 0.6602 0.4445; 0.8351 0.9126 0.4399; 0.6911 0.5108 0.6973; 0.8366 0.7527 0.6845; 0.6680 0.6752 0.9479; 0.8910 0.8963 0.9316"}}, "notes_on_the_results": {"doubts": ["In r²SCAN, the rock salt phase distorted past our own limit of 0.40 Å rms. It ended 0.52 Å rms from that lattice's sites.", "In PBEsol, the rock salt phase distorted past our own limit of 0.40 Å rms. It ended 0.42 Å rms from that lattice's sites."]}, "run_times": ["one phase's search with PET-MAD, and its r²SCAN+rVV10 relaxations in our DFT code, 6 runs (96 atoms): 124 to 718 s each on 8 vCPUs (AMD EPYC, AMD EPYC 9755, Intel Xeon).", "one route's r²SCAN+rVV10 relaxations and elastic bands in our DFT code, with starts and steps from PET-MAD (96 atoms): 1,386 s on 8 vCPUs (AMD EPYC 9755).", "r²SCAN+rVV10 single points in our DFT code, with a search for lower electronic states and Bader charges (96 atoms): 1,235 s on 8 vCPUs (AMD EPYC 9755).", "the phases, bands and saddle relaxed again in r²SCAN, in our DFT code, with steps from PET-MAD (96 atoms): 1,495 s on 8 vCPUs (AMD EPYC 9755).", "r²SCAN single points in our DFT code, with a search for lower electronic states (96 atoms): 241 s on 8 vCPUs (AMD EPYC 9755).", "the phases, bands and saddle relaxed again in PBEsol, in our DFT code, with steps from PET-MAD (96 atoms): 1,009 s on 8 vCPUs (AMD EPYC 9755).", "PBEsol single points in our DFT code, with a search for lower electronic states (96 atoms): 182 s on 8 vCPUs (AMD EPYC 9755).", "the phases, bands and saddle relaxed again in LDA, in our DFT code, with steps from PET-MAD (96 atoms): 1,279 s on 8 vCPUs (AMD EPYC 9755).", "LDA single points in our DFT code, with a search for lower electronic states (96 atoms): 221 s on 8 vCPUs (AMD EPYC 9755).", "HSE06 single points in our DFT code, with a search for lower electronic states (96 atoms): 61 s on one H100."]}